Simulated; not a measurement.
{"reaction": "[GaBr(H₂O)₅]²⁺ + Br⁻ ⇌ [GaBr₂(H₂O)₄]⁺ + H₂O", "what": "Binding of Br⁻, to give Ga(III) with 2 × bromide, at a net charge of +1", "ligand": {"name": "bromide", "as_a_neutral_molecule": "HBr", "SMILES_without_its_movable_protons,_and_with_its_donors_numbered": "[Br-:1]"}, "about": "An equilibrium in water at 25 °C and infinite dilution, of the sort that decides what wet etches, cleans and polishes dissolve and keep in solution. A complex here has one central atom, and is given in its lowest form found, with whatever number of bound waters that has. Ions and ligands are crossed to fill series, so many of these species would really precipitate, polymerise or react further, or form too slowly to be seen, and none of that is considered.", "series": ["Binding of Br⁻, to give M(III) with 2 × bromide, at a net charge of +1", "Binding of L, with a charge of −1, to give Ga(III) with 2 × L, at a net charge of +1", "Binding of Br⁻, to give Ga(III) with n × bromide, at a net charge of +3 − n"], "method": {"solvent": "There are two models of the water, both inside a continuum. The fuller one gives each solute 12 explicit outer waters, beyond any that are bound to its centre. The other has no outer waters. The continuum has no hydrogen bonds, and hydrates small or highly charged ions too weakly, so without outer waters a reaction that neutralises charge is often too favourable by many powers of ten.", "structures": "The learned potential OrbMol-v2, with a cheap continuum and corrections from DFT, searched the number of bound waters, the donors, the protons' places, the shape and the conformation. The lowest forms were then relaxed in B3LYP-D4 by PySCF, in C-PCM water with SMD's radii, with def2-SVP on H to F, def2-TZVP on heavier atoms (less the main groups' f functions), and diffuse functions on N, chalcogens and halogens. They were ranked by their free energy in ωB97M-V, the main method, less 8 kJ/mol for each bound water, which is our estimate of its gain from outer waters. The lowest was given outer waters, as were any close second and any likely form with one or two more bound waters, which may last only among outer ones. The lowest of those was then taken, by that method and the potential's vibrations, or by DFT's own where those were in doubt. It's used in every method. The model with no outer waters uses the form from which that cluster was begun, which needn't be its own lowest. Except under its clusters, a species is described below as it is with no outer waters.", "outer_waters": "The learned potential searched about 250 arrangements of the outer waters on that form, and B3LYP-D4 relaxed the whole of the likeliest cluster in which the solute keeps its protons and ligands. Its vibrations are from one-sided differences of DFT's forces, less the potential's estimate of their anharmonic error. A solute X has the chemical potential of X(H₂O)₁₂, less that of (H₂O)₁₂ at a twelfth of the liquid's concentration. One minimum so stands for the liquid's many arrangements. Bound waters may come off as it relaxes, which leaves more than 12 outer ones, and those further ones are subtracted at water's own chemical potential. The solute's conformation isn't searched again among the waters, so it may keep an inner hydrogen bond that they would really open. A free ligand, or an ion with only water's ligands, usually has the mean of two or three independent searches. Any CCSD(T) value with outer waters is ωB97M-V's, plus what CCSD(T) changes in the reaction without them, in which each proton is for this counted as H₃O⁺ less H₂O. There is none if a species has another form among the waters.", "free_energies": "All methods share the terms for nuclear motion: a rigid rotor with B3LYP-D4's unscaled harmonic vibrations, from differences of its forces, with Grimme's free-rotor entropy for modes under about 100 cm⁻¹. Small imaginary wavenumbers, which waters' nearly free turns often give, count as real. The terms include the spin's multiplicity and the symmetry number, which for a complex and its clusters is that of its donors on the nearest ideal polyhedron, halved if it's chiral and its ligand isn't. A linear complex has the whole molecule's, if that is larger. Other forms, conformers and orbital degeneracy aren't counted. Solutes are at 1 mol/L, and water is the pure liquid.", "energies": "Final energies are single points by PySCF, in the def2-TZVPD basis with density fitting, in SMD's continuum of water at 25 °C, with SMD18's radii for Br and I and at least 2 Å for each metal. Elements past Kr have def2's scalar-relativistic core potentials, and there is no other relativity, no spin–orbit coupling and no counterpoise correction. The second continuum is C-PCM, with 1.2 times the van der Waals radii (1.32 Å for H, and at least 2.4 Å for metals) and no surface tensions. The values in a vacuum are on the same structures. There most ions with two or more negative charges don't bind their last electrons, which only the basis holds in. CCSD(T) is a composite estimate of its basis limit in a vacuum, with ωB97M-V's solvation energy added: Hartree–Fock in quadruple zeta, MP2's correlation extrapolated from triple and quadruple zeta (both by PySCF), and Psi4's DLPNO-CCSD(T) less its local MP2 in triple zeta, with its normal cut-offs, but for a tight one on pairs and looser ones on triples. The bases are jun-cc-pV(n+d)Z for H, B to F and Al to Cl, cc-pwCVnZ for the d block, and aug-cc-pwCVnZ less its highest diffuse shell for the heavier p block, with core potentials from Cu on. The d block's outer cores and the heavier p block's d shells are correlated, and other cores are frozen. On 14 small reactions of ours, the local approximation was 0.014 eV (0.6% of their mean size) from canonical CCSD(T) on average, and at most 0.04 eV (3%), and bound every complex a little too weakly.", "water": "With outer waters, a water molecule's chemical potential is the step from (H₂O)₁₂ to (H₂O)₁₃, by the means of about 16 searches of each. Without them, it's that of one molecule in the continuum, at 55.34 mol/L.", "properties": "Charges, spins and Wiberg's bond orders are of ωB97M-V's orbitals in SMD, in intrinsic atomic orbitals that are built on the free atoms' Hartree–Fock orbitals. The frontier levels are that calculation's too, where the lowest empty one is often a diffuse state, and the dipole is about the centre of mass.", "tests": "Of 464 species that were searched again with twice the starts, 13 came out over 14 kJ/mol lower with outer waters, which is 2.5 powers of ten in a constant, and 13 as much higher. The largest fall was 25 kJ/mol. Of 925 searches of outer waters on ions that had several, 1 ended over 25 kJ/mol above their middle one, or the lower of two. Such a stray is left out, but wouldn't be noticed in a complex with a ligand, which nearly always has only one. In 189 reactions with no outer waters, ωB97M-V/def2-QZVPPD was 2.9 kJ/mol from the main method on average (4.2% of their free energies' mean size). In 189 reactions with no outer waters, ωB97M-V by Psi4 was 0.9 kJ/mol from the main method on average (1.3% of their free energies' mean size).", "runs": "The runs below include those on rival forms, whose warnings needn't apply to the forms that are used."}, "results": [{"model": "with 12 outer waters", "equation": "[GaBr(H₂O)₅]²⁺ + Br⁻ ⇌ [GaBr₂(H₂O)₄]⁺ + H₂O", "known_error": "Against 553 binding constants that were measured, or follow from measured constants, ωB97M-V's values with 12 outer waters were 2.5 powers of ten off on average (50% of their mean size), with a mean error of +1.8. The other methods' average misses were: PBE0-D3(BJ) 3.3, r²SCAN-D4 2.9, CCSD(T) 2.5 (on 131). Between like-charged cases that differ only in the ion or the ligand, the 2741 changes were off by 67% of their measured mean size, and 92% of the 1754 of a power of ten or more had the right sign. Within one oxidation state, the 2708 changes were off by 67% of their measured mean size, and 92% of the 1736 of a power of ten or more had the right sign. The check of ωB97M-V, whose marks were 2 powers of ten, 50% and 85%, was missed. For the 270 with a ligand that we class, like this one, as binding by one donor, the mean error was +0.3, with a standard deviation of 1.9. For the 137 with this case's charges, the mean error was +1.3, with a standard deviation of 2.0. For the 7 with this ion, the mean error was +3.3, with a standard deviation of 3.2. For the 9 with this ligand, the mean error was −0.7, with a standard deviation of 1.3.", "scatter": "Independent searches of one solute's outer waters scatter by about 6 kJ/mol, which here is a standard deviation of about 1.5 in the value.", "log₁₀ K of binding": {"ωB97M-V": -4.8, "PBE0-D3(BJ)": -3.8, "r²SCAN-D4": -5.1, "CCSD(T)": -3.5}, "agreement": "The 4 methods agree in sign, and span 1.6, or 33% of ωB97M-V's value. They share the structures and the model of the water, whose errors aren't in that spread."}, {"model": "with no outer waters", "equation": "[GaBr(H₂O)₅]²⁺ + Br⁻ ⇌ [GaBr₂(H₂O)₄]⁺ + H₂O", "known_error": "Against 553 binding constants that were measured, or follow from measured constants, ωB97M-V's values with no outer waters were 9.3 powers of ten off on average (185% of their mean size), with a mean error of +9.3. The other methods' average misses were: PBE0-D3(BJ) 10.0, r²SCAN-D4 10.1, LC-ωPBE-D3(BJ) 10.4, CCSD(T) 9.1 (on 188). Between like-charged cases that differ only in the ion or the ligand, the 2741 changes were off by 121% of their measured mean size, and 93% of the 1754 of a power of ten or more had the right sign. Within one oxidation state, the 2708 changes were off by 120% of their measured mean size, and 93% of the 1736 of a power of ten or more had the right sign. The check of ωB97M-V, whose marks were 2 powers of ten, 50% and 85%, was missed. For the 270 with a ligand that we class, like this one, as binding by one donor, the mean error was +6.9, with a standard deviation of 5.1. For the 137 with this case's charges, the mean error was +7.7, with a standard deviation of 4.2. For the 7 with this ion, the mean error was +16.2, with a standard deviation of 8.6. For the 9 with this ligand, the mean error was +8.0, with a standard deviation of 1.6.", "log₁₀ K of binding": {"ωB97M-V": 7.0, "PBE0-D3(BJ)": 8.0, "r²SCAN-D4": 7.2, "LC-ωPBE-D3(BJ)": 7.6, "CCSD(T)": 8.3}, "agreement": "The 5 methods agree in sign, and span 1.3, or 19% of ωB97M-V's value. They share the structures and the model of the water, whose errors aren't in that spread.", "in_another_continuum": {"ωB97M-V in C-PCM": 7.8}}], "free_energy's_parts_kJ_per_mol": {"ωB97M-V energy in a vacuum": -845.5, "ωB97M-V SMD solvation": 816.5, "B3LYP-D4 nuclear motion, with spin and symmetry": -11.2, "total with no outer waters": -40.1, "ωB97M-V change to the model with outer waters": 67.4, "total with 12 outer waters": 27.2}, "species": [{"species": "[GaBr(H₂O)₅]²⁺", "spin": "singlet", "coordination_number": 6, "shape": "octahedral", "opposite_each_other": ["Br and H₂O", "H₂O and H₂O", "H₂O and H₂O"], "bonds_to_the_centre": [{"donor": "Br", "B3LYP-D4_lengths_Å": [2.401], "ωB97M-V_bond_orders": [0.85]}, {"donor": "H₂O", "B3LYP-D4_lengths_Å": [2.022, 2.033, 2.033, 2.043, 2.046], "ωB97M-V_bond_orders": [0.38, 0.38, 0.37, 0.36, 0.36]}], "ωB97M-V_charges_e": {"Ga": 1.19, "Br": -0.39, "H₂O, on average": 0.24}, "most_positive_proton": {"on": "O", "ωB97M-V_charge_e": 0.455, "B3LYP-D4_bond_length_Å": 0.974}, "ωB97M-V_levels_eV": {"highest filled": -10.333, "lowest empty": 0.08}, "ωB97M-V_dipole_D": 18.12, "ωB97M-V_SMD_solvation_energy_kJ_per_mol": -1012.2, "CCSD_T1_diagnostic": 0.0099, "B3LYP-D4_zero_point_energy_kJ_per_mol": 333.5, "symmetry_number": 4, "searched": {"relaxations by the learned potential": 132, "constitutions ranked by DFT": 4, "forms that DFT began to relax": 6}, "its_clusters_with_outer_waters": [{"hydrogen_bonds_given_to_the_outer_waters": 9, "hydrogen_bonds_taken_from_them": 1, "ωB97M-V_charge_on_them_e": 0.8, "B3LYP-D4_bonds_to_the_centre_Å": {"Br": [2.459], "H₂O": [2.004, 2.008, 2.022, 2.023, 2.051]}, "ωB97M-V_chemical_potential_less_that_with_no_outer_waters_kJ_per_mol": -64.8}]}, {"species": "Br⁻", "spin": "singlet", "ωB97M-V_most_negative_donor's_charge_e": -1.0, "ωB97M-V_levels_eV": {"highest filled": -8.432, "lowest empty": 1.622}, "ωB97M-V_dipole_D": 0.0, "ωB97M-V_SMD_solvation_energy_kJ_per_mol": -253.0, "CCSD_T1_diagnostic": 0.0053, "B3LYP-D4_zero_point_energy_kJ_per_mol": 0.0, "symmetry_number": 1, "its_clusters_with_outer_waters": [{"hydrogen_bonds_given_to_the_outer_waters": 0, "hydrogen_bonds_taken_from_them": 4, "ωB97M-V_charge_on_them_e": -0.25, "ωB97M-V_chemical_potential_less_that_with_no_outer_waters_kJ_per_mol": -22.8}, {"hydrogen_bonds_given_to_the_outer_waters": 0, "hydrogen_bonds_taken_from_them": 5, "ωB97M-V_charge_on_them_e": -0.27, "ωB97M-V_chemical_potential_less_that_with_no_outer_waters_kJ_per_mol": -19.4}, {"hydrogen_bonds_given_to_the_outer_waters": 0, "hydrogen_bonds_taken_from_them": 4, "ωB97M-V_charge_on_them_e": -0.24, "ωB97M-V_chemical_potential_less_that_with_no_outer_waters_kJ_per_mol": -23.0}]}, {"species": "[GaBr₂(H₂O)₄]⁺", "spin": "singlet", "coordination_number": 6, "shape": "octahedral", "opposite_each_other": ["Br and H₂O", "Br and H₂O", "H₂O and H₂O"], "bonds_to_the_centre": [{"donor": "Br", "B3LYP-D4_lengths_Å": [2.43, 2.43], "ωB97M-V_bond_orders": [0.8, 0.8]}, {"donor": "H₂O", "B3LYP-D4_lengths_Å": [2.075, 2.077, 2.096, 2.098], "ωB97M-V_bond_orders": [0.35, 0.34, 0.33, 0.33]}], "ωB97M-V_charges_e": {"Ga": 0.95, "Br, on average": -0.42, "H₂O, on average": 0.22}, "most_positive_proton": {"on": "O", "ωB97M-V_charge_e": 0.448, "B3LYP-D4_bond_length_Å": 0.974}, "ωB97M-V_levels_eV": {"highest filled": -9.798, "lowest empty": 0.13}, "ωB97M-V_dipole_D": 19.93, "ωB97M-V_SMD_solvation_energy_kJ_per_mol": -417.9, "CCSD_T1_diagnostic": 0.0096, "B3LYP-D4_zero_point_energy_kJ_per_mol": 266.8, "symmetry_number": 2, "searched": {"relaxations by the learned potential": 132, "constitutions ranked by DFT": 7, "forms that DFT began to relax": 6}, "other_forms": [{"form": "[GaBr₂(H₂O)₃]⁺", "spin": "singlet", "shape": "trigonal bipyramidal", "donors": {"Br": 2, "H₂O": 3}, "free_energy_above_it_with_no_outer_waters_kJ_per_mol": {"ωB97M-V": 5.8, "PBE0-D3(BJ)": 2.1, "r²SCAN-D4": 8.3, "LC-ωPBE-D3(BJ)": 0.2}}], "B3LYP-D4_harmonic_wavenumbers_cm⁻¹": "33 83 86 105 119 126 135 146 158 169 185 196 201 215 235 293 306 346 373 462 482 502 515 663 686 708 716 1582 1589 1594 1604 3711 3712 3714 3717 3785 3786 3786 3786", "B3LYP-D4_atoms_Å": "Ga 0.000 0.000 0.000; Br -1.407 1.977 0.136; Br 2.211 0.917 0.421; O -0.348 -0.517 1.980; O 0.247 0.123 -2.058; O 0.822 -1.926 -0.091; O -1.684 -1.140 -0.519; H 1.119 -0.151 -2.395; H 1.789 -1.960 0.008; H -1.800 -1.968 -0.020; H -0.198 -1.458 2.180; H -1.235 -0.307 2.323; H -2.529 -0.663 -0.447; H -0.408 -0.386 -2.568; H 0.615 -2.430 -0.899", "its_clusters_with_outer_waters": [{"hydrogen_bonds_given_to_the_outer_waters": 8, "hydrogen_bonds_taken_from_them": 2, "ωB97M-V_charge_on_them_e": 0.56, "B3LYP-D4_bonds_to_the_centre_Å": {"Br": [2.458, 2.52], "H₂O": [2.029, 2.035, 2.069, 2.091]}, "ωB97M-V_chemical_potential_less_that_with_no_outer_waters_kJ_per_mol": -28.2}], "the_first_cluster's_B3LYP-D4_atoms_Å": "Ga 0.000 0.000 0.000; Br -1.714 1.625 -0.678; Br 1.924 1.601 0.288; O -0.453 0.219 1.972; O 0.529 -0.411 -1.915; O 1.218 -1.554 0.617; O -1.393 -1.555 -0.110; H 1.464 -0.762 -2.013; H 2.198 -1.420 0.569; H -0.958 -2.396 -0.388; H 0.331 0.081 2.574; H -1.172 -0.394 2.288; H -2.166 -1.442 -0.740; H -0.067 -1.072 -2.371; H 1.022 -2.408 0.150; O 2.022 -3.720 -2.893; H 2.507 -2.882 -2.675; H 2.693 -4.418 -2.909; O 0.760 -2.678 -5.202; H 1.312 -3.121 -4.522; H 1.058 -1.736 -5.194; O 2.961 2.777 -2.744; H 2.634 2.459 -1.878; H 3.585 3.487 -2.527; O -3.341 -1.499 -1.931; H -3.916 -2.274 -1.837; H -2.687 -1.750 -2.622; O -1.019 -2.210 -3.197; H -0.883 -2.993 -2.638; H -0.505 -2.403 -4.024; O -2.441 -1.508 2.500; H -2.257 -1.826 1.592; H -2.209 -2.248 3.082; O 3.868 0.551 -3.999; H 3.667 1.421 -3.567; H 4.724 0.648 -4.441; O 1.692 -0.038 3.564; H 2.409 0.442 3.118; H 2.000 -0.959 3.594; O 0.291 -3.662 -0.787; H 0.916 -3.777 -1.550; H 0.218 -4.529 -0.361; O 3.006 -1.312 -2.225; H 3.456 -0.688 -2.845; H 3.474 -1.265 -1.364; O 1.326 0.027 -4.996; H 0.855 0.194 -4.162; H 2.268 0.194 -4.768; O 3.910 -1.263 0.390; H 4.250 -0.418 0.726; H 4.486 -1.948 0.765"}], "run_times": ["a search by a learned potential (OrbMol-v2, with a cheap continuum), with single points and forces by B3LYP-D4 in C-PCM water in PySCF, 2 runs (15 to 17 atoms): 132 to 190 s each on 8 vCPUs (AMD EPYC, Intel Xeon).", "relaxation of the likeliest forms by B3LYP-D4 in C-PCM water, in PySCF, 2 runs (15 to 17 atoms): 369 to 378 s each on 8 vCPUs (AMD EPYC, Intel Xeon).", "a search by a learned potential (OrbMol-v2, with a cheap continuum), with single points by B3LYP-D4 in C-PCM water in PySCF (3 atoms): 18 s on 8 vCPUs (AMD EPYC).", "relaxation of the likeliest forms by B3LYP-D4 in C-PCM water, in PySCF (3 atoms): 17 s on 4 vCPUs (AMD EPYC).", "vibrations by B3LYP-D4 in C-PCM water, in PySCF (3 atoms): 5 s on 4 vCPUs (AMD EPYC).", "def2-TZVPD single points in PySCF, in four functionals in SMD water, and in ωB97M-V also in C-PCM and a vacuum, 8 runs (1 to 17 atoms): 11 to 400 s each on 4 vCPUs (AMD EPYC).", "vibrations by B3LYP-D4 in C-PCM water, in PySCF, 3 runs (12 to 17 atoms): 127 to 347 s each on 16 vCPUs (AMD EPYC).", "a search of outer waters by a learned potential (OrbMol-v2, with a cheap continuum), 5 runs (37 to 53 atoms): 426 to 1,004 s each on 32 vCPUs (AMD EPYC).", "relaxation with outer waters by B3LYP-D4 in C-PCM water, in PySCF, 5 runs (37 to 53 atoms): 309 to 1,122 s each on 16 vCPUs (AMD EPYC, Intel Xeon).", "vibrations with outer waters by B3LYP-D4 in C-PCM water, in PySCF, 7 runs (37 to 53 atoms): 790 to 4,195 s each on 32 vCPUs (AMD EPYC, Intel Xeon).", "def2-TZVPD single points in PySCF, in three functionals in SMD water (53 atoms): 1,249 s on 16 vCPUs (AMD EPYC).", "single point by B3LYP-D4 in C-PCM water, in PySCF (1 atoms): 13 s on 4 vCPUs (AMD EPYC).", "def2-TZVPD single points in PySCF, in three functionals in SMD water, 3 runs (37 atoms): 606 to 923 s each on 8 vCPUs (AMD EPYC).", "def2-TZVPD single points in PySCF, in three functionals in SMD water (51 atoms): 957 s on 32 vCPUs (AMD EPYC)."]}